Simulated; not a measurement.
{"formula": "V5SiC2", "space_group": "I4/mcm", "property": "optical response and colour of a metal", "method": {"name": "r²SCAN", "program": "dft", "known_error": "In our tests on 21 metals, its reflectance near 633 nm missed the measured one by 4 percentage points in the median, but by 19 to 28 in copper, TiN and AuAl₂, and in an earlier test by 38 in VN."}, "notes": ["The spectrum is that of independent particles, without local fields or spin–orbit coupling. The free electrons' damping isn't calculated, but taken as 0.1 eV. The transitions between bands are smeared by 0.1 eV, and their lifetimes, which would smooth peaks and dips, are left out.", "A reflectance is a flat surface's at normal incidence, and the colour is that of its mirror reflection in daylight. They and ε are means over polarisations. The film is free-standing and has that mean ε, and the sunlight is AM1.5G. The sphere is far smaller than the wavelength, and a value for a range is a mean over photon energy. The dip is the lowest clear local minimum from 390 to 750 nm, and its place is only rough.", "The lowest plasmon is taken as the first energy at which ε₁ rises through zero with an ε₂ under 2, or under 5 if that zero is sharp. The strongest peak of energy loss can lie far higher. Over 8 eV ε₁ often grazes zero, so the plasmon can be many eV wide, and another zero could have counted. Its energy hasn't been tested against measurement."], "values": {"unscreened_plasma_energy_of_free_electrons_eV": 3.38, "least_unscreened_plasma_energy_over_polarisations_eV": 3.13, "polarisation_of_plasmon_and_onset": "along c", "lowest_plasmon_eV": 23.44, "interband_onset_eV": null, "reflectance_percent": {"450 nm": 48, "550 nm": 54, "633 nm": 58, "650 nm": 57}, "permittivity_at_633_nm": {"ε1": 0.58, "ε2": 27}, "dip_in_reflectance": {"wavelength_nm": 400, "reflectance_percent": 45}, "interband_ε2": {"0.5 eV": 63, "0.75 eV": 47, "1 eV": 42, "1.25 eV": 38, "1.5 eV": 32, "2 eV": 26, "3 eV": 14, "5 eV": 9.2}, "colour_CIELAB": {"L*": 79, "a*": 0, "b*": 6, "C*": 6}, "sunlight_absorbed_by_an_opaque_piece_percent": 42, "daylight_through_a_10_nm_film_percent": 21, "width_of_hyperbolic_range_eV": 0.0, "absorption_of_a_small_sphere_in_water_um2_per_um3": {"400 to 700 nm": 13, "700 to 1350 nm": 4.1}, "mean_interband_ε2_from_800_to_2500_nm": 43}, "structure": {"cell": {"a": 5.7, "c": 10.436}, "sites": [["V", "4c", 0, 0, 0], ["V", "16l", 0.1565, 0.6565, 0.1333], ["Si", "4a", 0, 0, 0.25], ["C", "8h", 0.3537, 0.8537, 0]], "relaxed_in": "r²SCAN", "starting_structure": "a calculated one from the Open Quantum Materials Database"}, "ground_state": {"method": "r²SCAN", "program": "dft", "energy_above_hull_meV_per_atom": 16, "magnetic_order": "none"}, "notes_on_the_results": {"notes": ["The DFT code found the electrons' ground state again for the spectrum, with its own PAW datasets, at the structure that an earlier build had relaxed. The spectrum's ε₁ includes, at each photon energy, the part from the empty bands above those that are summed, and from the atoms' cores where their datasets allow that.", "The free electrons' plasma energy is 3.38 eV (3.1 across c and 3.8 along c). The plasmon is given for light polarised along c, where the crystal conducts best. That polarisation's ε₁ first rises through zero at 0.93 eV, but with an ε₂ of 41 that is too damped to count as a plasmon. The lowest zero that is sharp, or has little loss, is the plasmon at 23.44 eV.", "Up to 8 eV, the mean ε₂ of the transitions between bands has a local peak of 11 at 5.9 eV. For light polarised along c, the ε₂ of the transitions between bands is already over 1 at 0.3 eV, the lowest energy that is looked at, so no onset is given. A clear window, in which it stays under 1 just above the plasmon, is looked for only where the plasmon lies under 5 eV.", "At 633 nm, by axis, ε is 1.2 + 28i across c and −0.71 + 25i along c.", "The absorption of a small sphere of it in water has no strong, clear peak between 0.5 and 5 eV, but rises to 54 μm² per μm³ by 5 eV. The sphere's plasmon needs ε₁ near −3.5 and a small ε₂.", "From 1.20 eV to 1.74 eV, ε₁ is negative for one polarisation and positive for another, and that is the widest of several such stretches. But to count as hyperbolic it has to be larger in size than ε₂ in both, and no such range is 0.05 eV wide. Within that stretch it comes nearest at 1.60 eV, where ε is 2.2 + 31i across c and −1.8 + 28i along c."]}, "run_times": {"this_property": ["r²SCAN single point with independent-particle optics (16 atoms, 432 k-points, 109 empty bands, k·p interpolation between the k-points): 31 s on 16 vCPUs (Intel Xeon)."]}}